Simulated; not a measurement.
{"formula": "MgV2Pd8", "space_group": "C2/m", "property": "altermagnetism and spin splitting", "method": {"name": "r²SCAN", "program": "dft", "known_error": "Its classing of a given order agreed with a second analysis for all 137 antiferromagnets in our tests, so it is as sure as the calculated order and structure."}, "notes": ["In the calculated order, spins are opposed in half of the V–V pairs at 2.90 Å and in all at 3.94 Å. The real crystal's pattern can be another.", "The remaining notes are on the crystal's structure and ground state.", "A non-collinear magnetic order, of which none was calculated, may be lower.", "r²SCAN can give a metal moments that are too large, or that the real one lacks, and can choose the wrong order."], "values": {"is_altermagnet": false, "largest_spin_moment_within_a_sphere_μB": 1.65}, "structure": {"cell": {"a": 13.942, "b": 3.939, "c": 6.181, "beta": 105.68}, "sites": [["Mg", "2a", 0, 0, 0], ["V", "4i", 0.2744, 0, 0.3512], ["Pd", "4i", 0.0991, 0, 0.4626], ["Pd", "4i", 0.1815, 0, 0.9182], ["Pd", "4i", 0.356, 0, 0.801], ["Pd", "4i", 0.4542, 0, 0.2744]], "relaxed_in": "r²SCAN", "starting_structure": "a calculated one from the Alexandria database"}, "ground_state": {"method": "r²SCAN", "program": "dft", "energy_above_hull_meV_per_atom": 40, "magnetic_order": "antiferromagnetic"}, "notes_on_the_results": {"notes": ["It isn't an altermagnet, since a translation takes one spin's atoms to the other's, which makes the two spins' bands the same at every k-point. None of the orders that were searched is one."]}}